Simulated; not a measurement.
{"formula": "Ca2Pt3Al4Ge", "space_group": "P-4m2", "property": "Bader charges", "method": {"name": "r²SCAN, with Bader's analysis of the density", "program": "our DFT code", "known_error": "In our tests on over 100 crystals, our DFT code's and VASP's mean charges of an element differed by 0.01 e in the median, and by about 0.3 e at most, in perchlorates, where our DFT code's match a calculation with all the electrons."}, "notes": ["Sites are numbered by element in the order of the structure's list, and are given only where an element's atoms differ by 0.05 e or more.", "A Bader charge is not an oxidation state: in a salt it's usually smaller, and in an alloy it also counts how the atoms share the space.", "Our own script averages the atoms' charges, and gives any maximum of the density on a bond between two like atoms of a non-metal or metalloid to those atoms.", "Electrons between the atoms, as in an electride, count as an atom's unless the density has a maximum there.", "The values leave out spin–orbit coupling."], "structure": {"cell": {"a": 4.235, "c": 10.55}, "sites": [["Ca", "2g", 0, 0.5, 0.2483], ["Pt", "1a", 0, 0, 0], ["Pt", "2g", 0, 0.5, 0.6294], ["Al", "1c", 0.5, 0.5, 0.5], ["Al", "1d", 0, 0, 0.5], ["Al", "2g", 0, 0.5, 0.8637], ["Ge", "1b", 0.5, 0.5, 0]], "relaxed_in": "r²SCAN", "starting_structure": "a calculated one from the Alexandria database"}, "values": {"mean_charges_e": {"Ca": 1.43, "Pt": -2.94, "Al": 1.79, "Ge": -1.24}, "charges_of_unlike_sites_e": {"Pt1": -2.24, "Pt2": -3.29, "Al1": 1.88, "Al2": 1.87, "Al3": 1.72}, "mean_basin_volumes_Å3": {"Ca": 13.7, "Pt": 35.1, "Al": 7.9, "Ge": 25.0}}, "ground_state": {"method": "r²SCAN", "program": "our DFT code", "energy_above_hull_meV_per_atom": 89, "magnetic_order": "none"}, "run_times": {"this_property": ["Our DFT code, r²SCAN single point with Bader charges (10 atoms, 486 k-points): 49 s on 4 vCPUs (AMD EPYC)."]}}